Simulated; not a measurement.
{"formula": "BiCrAsO6", "space_group": "C2", "property": "refractive index and optical absorption", "method": {"name": "r²SCAN+U by independent particles, moved to HSE06's gap, without excitons, local fields, phonons or spin–orbit coupling", "program": "dft", "known_error": "We have no test on magnets, and in our tests on 54 other crystals with direct gaps over 1.2 eV, it missed the refractive index measured below the gap by 3% on average."}, "notes": ["Spin–orbit coupling, which is left out, narrows the band gap by an estimated 0.07 eV, and may move the onsets by as much.", "The onsets share the error of HSE06's gap. In our tests on 44 magnetic insulators of 3d metals, HSE06 missed the measured gap, mostly an edge of absorption, by 0.7 eV on average, and was usually too wide.", "The remaining notes are on the crystal's structure and ground state.", "r²SCAN+U can choose the wrong magnetic order, or give one to a crystal that really has none."], "caution": "Some of these results are doubtful; see the notes after them.", "values": {"refractive_index_at_long_wavelengths": 2.37, "electronic_permittivity": 5.61, "refractive_index_at_589_nm": 3.01, "refractive_index_at_589_nm_by_polarisation": {"at 40° from a": 2.54, "at 25° from b": 2.75, "at 33° from c": 3.63}, "birefringence_at_long_wavelengths": 0.245, "birefringence_at_589_nm": 1.092, "abbe_number": null, "onset_of_direct_absorption_at_1_per_μm_eV": 2.01, "onset_above_band_gap_eV": 0.22, "onset_of_direct_absorption_at_10_per_μm_eV": 2.15, "direct_absorption_at_589_nm_per_μm": 3.2, "efficiency_of_an_ideal_solar_cell_0.5_μm_thick_by_direct_absorption_percent": 21.1}, "structure": {"cell": {"a": 5.029, "b": 8.532, "c": 4.974, "beta": 91.23}, "sites": [["Bi", "2a", 0, 0, 0], ["Cr", "2b", 0, 0.6654, 0.5], ["As", "2b", 0, 0.3236, 0.5], ["O", "4c", 0.1253, 0.4847, 0.705], ["O", "4c", 0.1793, 0.1814, 0.7114], ["O", "4c", 0.2002, 0.7993, 0.7089]], "relaxed_in": "r²SCAN+U (U = 1 eV on Cr)", "starting_structure": "a calculated one from the Alexandria database"}, "ground_state": {"method": "r²SCAN+U", "program": "dft", "energy_above_hull_meV_per_atom": 42, "magnetic_order": "antiferromagnetic"}, "notes_on_the_results": {"notes": ["Every transition is moved up by 1.02 eV, which makes the least direct gap 1.84 eV, as in HSE06. The band gap in HSE06 is 1.79 eV, and without phonons nothing is absorbed between the two.", "The transition across r²SCAN+U's least direct gap is weak: its Kane energy 2|p|²/m is 0.03 eV, as a mean over polarisations. No transition at that point up to 3.0 eV higher has a mean Kane energy of 1 eV.", "Some polarisation reaches 1 per μm at 1.94 eV, and at 2.10 eV all of them do, a spread of 0.16 eV. The first polarisation lies at 15° from c and the last nearly perpendicular to the ac plane, 86° apart.", "Up to 9 eV, the mean ε₂, smoothed, has peaks of 3.0 at 2.2 eV and 7.4 at 6.8 eV.", "Light of 589 nm lies above the direct gap, so the index there is the real part of a complex one, which we haven't tested and which can change fast with the wavelength. The mean index doesn't rise from 656 nm to 486, where it is 2.65 and 2.33, so it has no Abbe number.", "Sunlight (AM1.5G) offers 19.9 mA/cm² above the band gap of 1.79 eV, of which a film 500 nm thick on a mirror, with no reflection at its front, absorbs 15.5. With only the radiative loss of a perfect absorber with that gap, a film's efficiency would be 21.1%. That is as uncertain as the absorption near the edge.", "The shift exceeds the gap that it corrects, so the strength of the absorption near the edge is uncertain. Where that absorption is strong, the index is uncertain too, even at long wavelengths. In a magnet one shift for all transitions is crude, and those within an ion's own shell, which colour many such crystals, are missing. If p, d or f levels of Bi form a band edge, spin–orbit coupling mixes them, which can brighten a weak or forbidden transition, though not one that parity forbids, and can shrink the spread between polarisations.", "The remaining notes are on the crystal's structure and ground state.", "In our tests on oxides of tetravalent or pentavalent Cr, so narrow a gap in r²SCAN with a U was typically a quarter of HSE06's. So it may be several times too narrow, though the only one that we could set against measurement was too wide."]}, "run_times": {"this_property": ["HSE06 single point with band energies (18 atoms, 36 k-points, bands at 7 k-points, spin-polarised): 79 s on 16 vCPUs (AMD EPYC).", "r²SCAN+U single point with independent-particle optics, 2 runs (18 atoms, 224 k-points, spin-polarised): 60 s (1 k-point for the optics, 33 empty bands) and 25 min (59 empty bands) on 16 vCPUs (AMD EPYC).", "Together these used 7.2 vCPU-hours."]}}